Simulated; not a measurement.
{"step": "BH3* + Cl* → BH2* + HCl*", "face": "Ni(111)", "about": "Part of a network of reactions for the thermal atomic layer deposition of Ni on itself. The slab was cut from the crystal at rev-vdW-DF2's lattice (a = 3.497 Å), and is 6.1 Å thick, with its lowest 50% of atoms held. It's a magnet in rev-vdW-DF2, with up to 0.7 μB on an atom, and the learned potentials that proposed its structures take no spin. In rev-vdW-DF2's tests of this slab with Cl, CO and an adatom, a finer k-mesh than the energies' moved an energy of adsorption by up to 0.01 eV (0.8%), a wider cell (where the site was the same) by 0.007 eV (0.4%), and more held layers by 0.01 eV (0.6%), where the percentages are of those energies' mean size. r²SCAN+rVV10 makes the clean slab a stronger magnet than rev-vdW-DF2 does (0.81 μB an atom against 0.65), and can stand apart on it: counted from CH₄ and H₂, it puts a C atom 0.48 eV higher, against at most 0.13 on the pure metals without spin.", "method": "Plane-wave PAW DFT in our DFT code. rev-vdW-DF2 made the structures and vibrations, from starts that learned potentials proposed, and r²SCAN+rVV10, optB88-vdW and RPBE are single points on those structures. optB88-vdW is close kin to rev-vdW-DF2, so their agreement shows little, and RPBE has no dispersion, so it binds large fragments too weakly. A star marks what is adsorbed. Each fragment is alone in its cell on a clean face, where a film that grows is crowded and rough. Energies are electronic, with no zero-point energy unless they say so. The slab is Ni64, with its lowest 32 atoms held, in a cell of 0.85 nm² by 22.5 Å, with a dipole correction. Its k-mesh is 2×2 shifted for structures and 3×3 shifted for energies, which are extrapolated from a Gaussian smearing of 0.2 eV. Each energy had a search for lower electronic states. rev-vdW-DF2's also tested for a magnet, and the other methods have spin only where it found one. Wavenumbers are with the slab held still, so by the reduced mass the stretch of a bond to one of its atoms is too low, by up to about half where that atom is much the lighter. Reactants and products are each at their lowest found, and apart, from runs that aren't among those timed here. Atoms count as bonded within 1.22 times the sum of their covalent radii plus 0.1 Å, and hollows of different stacking aren't told apart.", "search": "The learned potential PET-MAD began 36 scans and 80 guesses with the bonds half made, and refined the lowest. DFT tried 1 of the lowest paths, and a lower one may exist. Moves between sites and conformers are taken to be faster than the step. One calculator jumped between all these structures, which is the likely cause of any warning on its trajectory's energy.", "known_errors": ["Against 15 barriers of small molecules on Ru, Rh, Ir and NiAl, derived from measurements (three are those of functionals that match molecular beams, one of them RPBE), the mean absolute error was 0.41 eV (46% of the mean size) in rev-vdW-DF2, 0.50 (55%) in r²SCAN+rVV10, 0.35 (39%) in optB88-vdW and 0.16 (18%) in RPBE. On average rev-vdW-DF2 put the 7 from the gas 0.56 eV (77%) too low, the 5 splittings on the surface 0.29 eV (31%) too low and the 3 recombinations 0.28 eV (22%) too high. In rev-vdW-DF2, 29 differences between them of over 0.2 eV (0.87 on average) were 58% off, and 86% had the right sign. So rev-vdW-DF2 missed our pass mark (0.2 eV and 25%, with differences under 50% off and 85% right in sign). RPBE met it. Trends between faces are barely tested. No measured case had a halogen, a precursor or a large ligand, or was on Mo or a silicide.", "A random 162 steps were searched again on PET-MAD alone, about three times as hard and from another seed. In rev-vdW-DF2 its top was over 0.1 eV lower (about 14% of a typical barrier) in 24, and that much higher in 11. Only 10 of the lower ones were converged saddles that lead to the products, and those were at most 0.5 eV lower.", "As a test of the program alone, VASP made r²SCAN+rVV10 single points on the same structures for 1099 steps of smaller fragments without spin. Its barriers differed from our DFT code's by a mean 0.004 eV (0.6% of their mean size), and by at most 0.03."], "outcome": "On the lowest proposed path DFT couldn't converge this step's saddle, so the barrier is only an estimate, which may be too high or too low. The top is no stationary point: DFT relaxed it with its reacting coordinates held where PET-MAD's path was highest, and with springs on any other bond within the adsorbate that was about to part. ", "reaction_energy_eV": {"rev-vdW-DF2": 1.62, "r²SCAN+rVV10": 2.05, "optB88-vdW": 1.57, "RPBE": 1.33, "range": "0.72 eV, 44% of their mean size (0.48 eV without RPBE)", "signs": "agree"}, "in_rev-vdW-DF2": {"apart": {"BH3*": "B to 3 Ni; H to 1 Ni (×3)", "Cl*": "Cl to 3 Ni", "BH2*": "B to 3 Ni; H to 1 Ni", "HCl*": "Cl to 1 Ni"}, "at_the_top": {"bonds_to_the_slab_Å": {"B1–Ni(s)": [1.93, 1.93, 2.0], "H3–Ni(s)": [1.8], "H4–Ni(s)": [1.82]}, "own_bonds_Å": {"B1–H3": 1.26, "B1–H4": 1.26, "H2–Cl5": 1.3}, "bader_charge_e": -0.16, "bader_charges_e": {"B1": 0.81, "H2": 0.25, "H3": -0.45, "H4": -0.46, "Cl5": -0.31}, "work_function_eV": {"clean": 5.33, "with_it": 5.49}, "d_band_centre_of_the_bonded_atoms_when_clean_eV": -1.46, "moment_of_the_cell_μB": {"clean": 41.45, "with_it": 40.31}, "largest_move_of_a_slab_atom_Å": 0.11, "wavenumbers_cm-1": "293i 241i 6 31 58 79 295 434 454 476 585 957 2086 2174 2619"}}, "run_times": ["a search for a fragment's poses with the learned potential PET-MAD (68 atoms): 114 s on 16 vCPUs (AMD EPYC).", "a search for a step's saddles with the learned potential PET-MAD (69 atoms): 756 s on 16 vCPUs (AMD EPYC).", "rev-vdW-DF2 search for a saddle and its ends in our DFT code, with the learned potential PET-MAD choosing the steps (69 atoms): 4,927 s on 16 vCPUs (AMD EPYC).", "rev-vdW-DF2 relaxation of a slab in our DFT code (64 atoms): 78 s on 16 vCPUs (AMD EPYC).", "rev-vdW-DF2 single point on a slab in our DFT code, with a search for lower electronic states, 3 runs (64 to 69 atoms): 145 to 209 s each on 16 vCPUs (AMD EPYC, Intel Xeon).", "r²SCAN+rVV10 single point on a slab in our DFT code, with a search for lower electronic states, 2 runs (64 to 69 atoms): 550 to 937 s each on 16 vCPUs (Intel Xeon).", "optB88-vdW single point on a slab in our DFT code, with a search for lower electronic states, 2 runs (64 to 69 atoms): 158 to 235 s each on 16 vCPUs (AMD EPYC).", "RPBE single point on a slab in our DFT code, with a search for lower electronic states, 2 runs (64 to 69 atoms): 225 to 316 s each on 16 vCPUs (AMD EPYC, Intel Xeon).", "rev-vdW-DF2 force constants of an adsorbate by finite differences in our DFT code (69 atoms): 1,008 s on 16 vCPUs (AMD EPYC)."]}